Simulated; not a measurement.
{"material": "amorphous Si₇₂Ca₁₇Y₁₁ oxynitride with 33% N", "nominal_atomic_percent": {"Ca": 6.74, "N": 19.92, "O": 40.45, "Si": 28.53, "Y": 4.36}, "how_its_cells_were_made": "The learned potential PET-MAD-S 1.6 cooled 6 melts of about 100 atoms (starting temperature 3900 to 4400 K) at 86 to 96 K/ps, with its pressure corrected to DFT's, to 45% of their starting temperature, and then to 300 K in a few ps. VASP, in r²SCAN+rVV10 without spin, then relaxed each glass's atoms and volume at 0 K. Springs kept the hot anions from pairing. So fast a quench leaves more disorder than a real glass has, and the composition may really crystallise or unmix.", "cell": "Number 1 of 5. One cell's values scatter about the glass's.", "atoms_in_the_cell": {"Ca": 7, "N": 20, "O": 41, "Si": 29, "Y": 4}, "structure": {"method": "A learned potential's quench, last relaxed in r²SCAN+rVV10 by our DFT code.", "cubic_cell_side_angstrom": 11.147, "positions_angstrom": {"Ca": [[10.33, 9.14, 10.56], [6.51, 7.13, 6.7], [5.07, 10.1, 3.71], [6.74, 9.54, 0.41], [5.31, 3.42, 7.67], [2.68, 7.95, 5.95], [0.81, 2.99, 8.22]], "N": [[1.55, 3.23, 5.99], [4.85, 4.06, 3.23], [5.76, 1.29, 6.74], [1.67, 10.13, 11.01], [7.38, 11.04, 4.68], [3.18, 5.79, 5.31], [4.39, 3.63, 5.58], [3.37, 9.53, 9.36], [7.94, 0.5, 8.37], [6.09, 7.21, 11.08], [8.48, 6.27, 7.53], [7.62, 3.57, 7.69], [1.36, 5.11, 9.94], [8.02, 6.96, 2.89], [5.88, 10.36, 8.82], [5.4, 8.05, 2.51], [1.17, 0.48, 5.27], [10.6, 0.34, 0.76], [2.85, 2.19, 3.67], [0.64, 9.23, 5.36]], "O": [[0.34, 2.83, 10.66], [5.28, 7.78, 8.54], [4.06, 5.8, 9.81], [6.21, 5.52, 8.66], [1.78, 3.84, 1.4], [4.77, 3.06, 0.63], [7.76, 2.47, 5.18], [10.57, 5.0, 0.8], [10.98, 5.25, 7.76], [4.32, 9.21, 6.72], [2.02, 6.69, 8.17], [5.86, 6.16, 4.58], [10.87, 7.51, 9.31], [9.51, 7.73, 0.85], [7.53, 9.27, 7.04], [3.01, 9.65, 4.23], [1.03, 10.43, 2.67], [3.44, 7.9, 0.56], [10.14, 10.85, 7.04], [10.39, 1.15, 9.27], [9.05, 2.3, 0.37], [3.05, 4.33, 7.85], [5.62, 1.85, 9.38], [4.42, 5.68, 1.36], [2.04, 1.27, 1.27], [9.16, 9.02, 5.16], [1.28, 10.37, 7.9], [8.46, 9.67, 2.17], [9.46, 4.44, 5.75], [6.82, 4.34, 1.29], [0.48, 2.34, 3.35], [8.25, 9.27, 9.76], [5.47, 1.47, 4.08], [8.22, 4.73, 10.03], [6.66, 8.48, 4.8], [10.51, 8.09, 3.25], [4.34, 10.36, 0.67], [6.89, 0.77, 0.91], [10.58, 6.83, 5.69], [2.49, 1.09, 9.36], [9.8, 2.22, 6.99]], "Si": [[4.4, 2.69, 4.12], [1.55, 10.26, 4.21], [7.71, 9.61, 5.41], [5.48, 6.61, 9.66], [5.21, 4.3, 1.61], [2.75, 5.47, 9.0], [4.86, 7.22, 1.15], [6.62, 1.25, 5.31], [2.1, 10.67, 9.28], [1.44, 2.11, 4.76], [6.22, 0.81, 8.23], [2.84, 4.29, 6.1], [9.81, 5.76, 6.66], [1.02, 11.08, 1.17], [6.54, 7.35, 3.53], [1.8, 2.52, 2.35], [10.5, 8.21, 4.86], [0.7, 4.3, 0.22], [7.84, 5.04, 8.49], [3.26, 9.36, 11.09], [7.55, 9.96, 8.53], [9.49, 0.92, 7.92], [8.58, 3.22, 6.38], [4.58, 5.12, 4.57], [0.49, 10.58, 6.47], [0.52, 6.27, 8.87], [9.1, 8.16, 2.36], [4.66, 9.3, 8.27], [10.36, 1.65, 10.88]], "Y": [[8.55, 5.77, 0.82], [4.07, 1.21, 10.96], [7.08, 2.76, 10.88], [8.58, 0.65, 2.16]]}}, "density": {"method": "The volume that VASP's r²SCAN+rVV10 gave after the learned potential's quench.", "known_error": "It was 4% from the measured density (root mean square) in 45 oxide glasses and dense films.", "g_per_cm3": 2.86}, "thermal_conductivity": {"method": "Calculated by the harmonic theory of Allen and Feldman, in r²SCAN+rVV10 without spin, by our plane-wave PAW DFT code. That relaxed the cell's atoms again at its volume, to 0.003 eV/Å, and found its force constants by perturbation theory, at 500 eV and Γ. They were interpolated to 4×4×4 wavevectors, with the long-ranged forces of the Born charges. A mode's diffusivity sums its couplings to the others by the heat flux, and we gave that sum's delta function a Gaussian's standard deviation of 1.4 meV, which is four spacings of the lower half of the modes. The modes have Bose–Einstein statistics, and the structure is frozen at every temperature. Anharmonicity, the long free paths of sound waves, any electrons' heat and a film's interfaces are left out.", "known_error": "It usually reads low, and it failed its check on films. For about 55 bulk oxide glasses at room temperature, it gave a median 0.8 of the measured value, and 0.65 to 1.1 for eight in ten. About a quarter of those were measured as diffusivities, which we multiplied by our own heat capacities. For 19 oxide and nitride films the median was 0.8 too, but that range was 0.5 to 1.6, and it predicted the changes between one laboratory's films no better than assuming none. In–Zn and In–Ga–Zn oxides read 0.45 to 0.75, and no oxide of Hf or Zr could be checked. Other temperatures are nearly unchecked, and the cold values can be much lower still, as Si₃N₄'s was at 100 K.", "cautions": ["Some of these results are doubtful; see the notes after them."], "at_300_k_w_per_m_k": 0.878, "along_x_y_and_z_at_300_k_w_per_m_k": [0.797, 0.929, 0.909], "by_temperature_w_per_m_k": {"100 K": 0.431, "150 K": 0.604, "200 K": 0.725, "250 K": 0.813, "300 K": 0.878, "400 K": 0.968, "500 K": 1.02, "600 K": 1.06}, "notes_on_the_results": {"cautions": ["In this cell, some interpolated modes away from Γ are imaginary, and are left out."]}}, "dielectric_response": {"method": "Perturbation theory in r²SCAN+rVV10 by our DFT code, on a shifted 2×2×2 mesh, with the ions' part from the harmonic modes at Γ. One soft mode can dominate that part in a cell.", "known_error": "These weren't themselves checked against measurements. In 356 oxide cells both constants were a median 2% above those of a method in VASP, whose static constant erred by about 25% against measured oxides. That one was 1.6 to 1.8 times too high for five of nine films with much La or Zr, and only 0.4 to 0.6 of the four highest measured constants, those of Nb₂O₅, SrTa₂O₆, LaLuO₃ and a bismuth borate.", "electronic_dielectric_constant": 2.95, "static_dielectric_constant": 10.1, "mean_born_charges_e": {"Ca": 2.36, "N": -2.13, "O": -1.89, "Si": 3.08, "Y": 3.58}}, "notes_on_the_results": {"remarks": ["One melt gave no relaxation. The relaxation stalled."]}, "run_times": ["r²SCAN+rVV10 relaxation, perturbation theory with a field and Allen–Feldman sums in our DFT code (101 atoms): 442 s on 16 vCPUs (AMD EPYC)."]}